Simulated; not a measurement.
{"formula": "FeP", "space_group": "Pnma", "property": "magnetocrystalline anisotropy and orbital moments", "method": {"name": "r²SCAN with spin–orbit coupling, in the projected form, by second variation, summed by tetrahedra, without the spins' canting", "program": "dft", "known_error": "On 20 ferromagnetic metals in our tests, given their measured structures and orders, it had the measured easy direction for 16 and the anisotropy constant within a factor of two for 10, but another order can reverse its sign. r²SCAN has no unique form for spins that can tilt. On 60 random magnets with small cells, in the DFT code but with smearing, older PAW data and coarser k-meshes, the spin–orbit part in its multicollinear form, which we trust less, differed from the projected form's by a median of 21%, and had the other sign for 6."}, "notes": ["The anisotropy is for 0 K, and includes the dipolar energy. We haven't tested the orbital moments against measurements.", "The remaining notes are on the crystal's structure and ground state.", "r²SCAN can give a metal moments that are too large, or that the real one lacks, and can choose the wrong order."], "structure": {"cell": {"a": 5.164, "b": 3.058, "c": 5.743}, "sites": [["Fe", "4c", 0.0002, 0.25, 0.2022], ["P", "4c", 0.1924, 0.25, 0.5682]], "relaxed_in": "r²SCAN", "starting_structure": "a calculated one from the Materials Project"}, "values": {"anisotropy_constant_MJ_per_m3": 0.3, "anisotropy_energy_meV_per_magnetic_atom": 0.043, "easy_axis": "b", "hard_axis": "c", "direction_is_clear_of_the_k_point_error": true, "orbital_moments_μB": {"spins along b": {"Fe": 0.02}, "spins along a": {"Fe": 0.024}}}, "ground_state": {"method": "r²SCAN", "program": "dft", "energy_above_hull_meV_per_atom": 0, "magnetic_order": "antiferromagnetic"}, "notes_on_the_results": {"notes": ["In the calculated order, spins are opposed in all of the Fe–Fe pairs at 2.64 Å and in all at 2.78 Å. The real crystal's pattern can be another.", "Spin–orbit coupling is added to the collinear state by second variation. In r²SCAN the spin moments within atomic spheres are Fe ±1.18 μB.", "The easiest direction is b. Spins along a cost 0.043 meV per magnetic atom more, and along c, the hardest, 0.060. The barrier between the first two is K = 0.305 MJ/m³, to within about 0.059 from the k-points and how they are summed.", "In meV per magnetic atom, the energy along a less that along b is made of +0.0326 from spin–orbit coupling in second variation with smearing, +0.0001 from removing the smearing and +0.0104 from the dipolar fields between the atoms (without a sample's shape). Half the change in each element's spin–orbit energy is Fe +0.0319, P −0.0001. That splits what two elements cause together equally between them, and would add up to the first part if second order were exact.", "Orbital moments are means over a site's atoms, projected on orthogonalised (Löwdin) atomic orbitals, in second variation, and positive where parallel to the atom's spin.", "The dipolar part is summed over the spin density of the run without spin–orbit coupling. It leaves out each atom's field on itself, taking an atom to be all the points that lie nearest to it.", "In its projected form, r²SCAN sees the spin density only along the direction that is being tested, so a tilt of the spins away from that direction has no exchange field. Symmetry lets the spins cant when they lie along some of these directions. The projected form leaves out the energy of that canting, which can exceed the whole anisotropy, and reverse its sign.", "The finest k-mesh has 3,456 points. The directions' energies are summed on it by tetrahedra, which have no smearing but converge more slowly with the k-mesh. The density, the spin and orbital moments and the elements' shares have a Gaussian smearing of 0.1 eV. The PAW data and the cutoff, of 561 eV, are the defaults of the DFT code."]}, "run_times": {"this_property": ["r²SCAN single point (8 atoms, 432 k-points, spin-polarised): 31 s on 4 vCPUs (Intel Xeon).", "NumPy and SciPy, dipolar sum over the spin density: 3 s on 4 vCPUs (Intel Xeon).", "r²SCAN single point with force-theorem magnetic anisotropy, continued from the converged state (8 atoms, 432 k-points, 3,456-point k-mesh for the non-self-consistent bands, spin-polarised): 4.2 min on 4 vCPUs (Intel Xeon).", "Together these used 19 vCPU-minutes."]}}